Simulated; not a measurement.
{"formula": "La2NiAlO6", "space_group": "C2/m", "property": "magnetic ordering temperature, exchange couplings and magnons", "method": {"name": "r²SCAN+U (U = 2.4 eV on Ni) fit to collinear orders' energies, with a classical Monte Carlo", "program": "The DFT code and UppASD 6.0.2", "known_error": "On oxides and fluorides with a U it was mostly too low, and came within a quarter of the measured ordering temperature for 7 of 9 in our first test but only 1 of 11 in a second, where it gave 0.1 to 2 times the measured one, and it was far too high for a ferromagnetic iodide."}, "notes": ["The couplings are from the energies of collinear orders, with the relaxed crystal held. 17 runs were made, in cells of up to 40 atoms. The k-meshes have 45 to 90 points.", "The Curie–Weiss temperature is much rougher than an ordering temperature, and can have the wrong sign where couplings compete.", "A coupling's neighbours are the number of such pairs that an atom of its first site has, on average.", "With the same couplings, quantum spins S would have mean-field and Curie–Weiss temperatures (S + 1)/S times as large as these classical ones.", "With a U the couplings and magnons may still be too strong. Classical spins order too low, which can hide that in the temperature.", "The remaining notes are on the crystal's structure and ground state.", "In our tests on oxides, the gap in r²SCAN with a U missed measured ones by 0.5 eV on average, and was about as often too wide as too narrow.", "r²SCAN+U can choose the wrong magnetic order, or give one to a crystal that really has none."], "caution": "Some of these results are doubtful; see the notes after them.", "values": {"curie_temperature_K": 23, "mean_field_temperature_K": 29, "curie_weiss_temperature_K": 29, "model_keeps_the_order": true, "magnon_bandwidth_meV": 22, "spin_wave_stiffness_meV_Å2": 73, "exchange_stiffness_pJ_per_m": 0.26, "mean_spins_with_what_they_induce_μB": {"Ni": 1.0}, "chief_couplings": [{"pair": "Ni–Ni", "distance_Å": 5.33, "neighbours": 2, "J_meV": 0.58}, {"pair": "Ni–Ni", "distance_Å": 5.38, "neighbours": 2, "J_meV": 0.41}, {"pair": "Ni–Ni", "distance_Å": 5.41, "neighbours": 4, "J_meV": 0.81}, {"pair": "Ni–Ni", "distance_Å": 5.48, "neighbours": 4, "J_meV": 0.58}]}, "structure": {"cell": {"a": 9.422, "b": 5.333, "c": 5.379, "beta": 123.86}, "sites": [["La", "4i", 0.2518, 0, 0.7556], ["Ni", "2a", 0, 0, 0], ["Al", "2d", 0, 0.5, 0.5], ["O", "4i", 0.2647, 0, 0.3198], ["O", "8j", 0.0309, 0.2493, 0.7825]], "relaxed_in": "r²SCAN+U (U = 2.4 eV on Ni)", "starting_structure": "a calculated one from the Alexandria database"}, "ground_state": {"method": "r²SCAN+U", "program": "dft", "energy_above_hull_meV_per_atom": 41, "magnetic_order": "ferromagnetic"}, "notes_on_the_results": {"notes": ["They are fitted to E = −Σ J e·e over pairs of unit vectors, so a positive J favours parallel spins. There are 6 couplings, out to 7.8 Å, which take in those of longer bonds. Of the couplings, 2 are too small to tell from none, and taken as none. The fit misses the energies by 0.11 meV per spin, where those energies span 5.7 meV per spin. So large a misfit could hide weak couplings that matter, so the results are rough.", "All of one atom's couplings add up to: Ni +7.57 meV.", "In the model this order is stable against every small turn, so no spiral, canting or other order lies lower.", "The magnons are from linear spin-wave theory without anisotropy. Their stiffness is the geometric mean of three principal values that run from 61 to 88 meV Å².", "The remaining notes are on the crystal's structure and ground state.", "The crystal's relaxation began in space group P2_1/c with 20 atoms in the primitive cell, and ended within 0.03 Å of the higher symmetry of space group C2/m."]}, "run_times": {"this_property": ["r²SCAN+U single point, 17 runs (spin-polarised): from 11 s (20 atoms, 90 k-points) to 32 s (40 atoms, 45 k-points) on 16 vCPUs (AMD EPYC), summing to 6.8 min.", "UppASD, classical Heisenberg Monte Carlo temperature scan with the model's ground state and spin waves (2 spins and 12 couplings per cell, supercells of some thousands of spins): 21 s on 16 vCPUs (AMD EPYC).", "Together these used 1.9 vCPU-hours."]}}